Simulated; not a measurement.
{"formula": "TiV2Te6", "space_group": "C2/m", "property": "one free layer's structure and bands, and the energy to peel it off the crystal", "method": {"name": "r²SCAN+rVV10", "program": "dft", "known_error": "Layers with moments or a Hubbard U are all but untested against measurement, and in our tests of r²SCAN+rVV10 on others its exfoliation energies lay within the wide scatter of measurements for three crystals and 35% under the one measurement for a fourth, and of gapless layers only graphene has been compared, whose work function it put 0.3 eV too low."}, "notes": ["Energies are for each Å² that the layer has in the crystal.", "The layer's values leave out spin–orbit coupling.", "The free layer keeps the order of spins that it has within the crystal, and no other was tried.", "r²SCAN can give a metal moments that the real one lacks, so the layer's may be false, and so may the bands that it has with them.", "The shortest contact between the crystal's layers is Te–Te.", "The layer was relaxed with about 14 Å of vacuum between its images, keeping its symmetry, and wasn't tested for distortions or unstable vibrations. Its cell is converged to about 0.3% by its stress, with any steps made between relaxations in fixed cells.", "The space group and the ground state are the bulk crystal's, as are the sizes of the errors in the later notes, though their warnings about the method hold for the layer too.", "The remaining notes are on the crystal's structure and ground state.", "r²SCAN+rVV10 can give a metal moments that are too large, or that the real one lacks, and can choose the wrong order."], "caution": "Some of these results are doubtful; see the notes after them.", "values": {"exfoliation_energy_meV_per_Å2": null, "exfoliation_energy_without_relaxing_the_layer_meV_per_Å2": 27.3, "layer_band_gap_eV": null, "layer_spacing_in_the_crystal_Å": 6.45, "shortest_contact_between_layers_Å": 3.72}, "structure": {"free_layer": {"layer_group_in_its_standard_setting": "p-1", "cell": {"a": 3.663, "b": 9.74, "gamma": 100.22}, "columns": ["element", "x", "y", "height_Å", "moment_within_its_sphere_μB"], "atoms": [["Ti", 0.0, 0.0, 0.0, 0.04], ["V", 0.3417, 0.6594, -0.013, 1.59], ["V", 0.6583, 0.3406, 0.013, 1.59], ["Te", 0.2176, 0.4435, -1.736, -0.13], ["Te", 0.555, 0.114, -1.725, -0.05], ["Te", 0.8946, 0.7744, -1.706, -0.1], ["Te", 0.1054, 0.2256, 1.706, -0.1], ["Te", 0.445, 0.886, 1.725, -0.05], ["Te", 0.7824, 0.5565, 1.736, -0.13]], "relaxed_in": "r²SCAN+rVV10"}, "bulk_crystal": {"cell": {"a": 14.551, "b": 3.678, "c": 9.233, "beta": 106.85}, "sites": [["Ti", "2a", 0, 0, 0], ["V", "4i", 0.3451, 0, 0.6832], ["Te", "4i", 0.0179, 0, 0.3077], ["Te", "4i", 0.2999, 0, 0.3706], ["Te", "4i", 0.3571, 0, 0.981]], "relaxed_in": "r²SCAN+rVV10", "starting_structure": "a calculated one, made by putting other elements into a structure from the Materials Project or the Crystallography Open Database and relaxing it with the learned potential PET-OMat"}}, "ground_state": {"method": "r²SCAN+rVV10", "program": "dft", "energy_above_hull_meV_per_atom": 67, "magnetic_order": "ferromagnetic", "kind_of_order_is_decided_in_this_method": false}, "notes_on_the_results": {"notes": ["As the free layer relaxes it breaks or forms bonds (V–V goes from 4.13 to 3.50 Å), so it's no longer the crystal's layer. So the relaxed layer's figures are unreliable, and none is given as a value. Its structure is given as its runs left it.", "The remaining notes are on the crystal's structure and ground state.", "The magnetic order is undecided, since the lowest states are too close to rank with confidence."]}, "run_times": {"this_property": ["r²SCAN+rVV10 single point, 11 runs (9 atoms, spin-polarised): from 24 s (90 k-points, cell with vacuum) to 95 s (990 k-points) on 16 vCPUs (AMD EPYC), summing to 13 min.", "r²SCAN+rVV10 relaxation in a fixed cell, 6 runs (9 atoms, 90 k-points, spin-polarised, cell with vacuum): from 32 s (5 steps) to 84 s (11 steps) on 16 vCPUs (AMD EPYC), summing to 4.1 min.", "r²SCAN+rVV10 single point with band energies (9 atoms, 90 k-points, bands at 206 k-points, spin-polarised, cell with vacuum): 39 s on 16 vCPUs (AMD EPYC).", "Together these used 4.7 vCPU-hours."]}}